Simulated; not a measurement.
{"formula": "Rb3Sc2Cl9", "space_group": "R-3c", "property": "band gap under pressure", "method": {"name": "r²SCAN+rVV10, from cells of slightly less and more volume with the shape and atoms relaxed, at 0 K", "program": "dft", "known_error": "In our tests of r²SCAN on nine mostly stiff crystals without moments, the gap's dE/d ln V was on average 1.0 eV from the measured one and its dE/dP 7 meV per GPa, though a soft crystal's error per GPa can be many times that."}, "notes": ["The remaining notes are on the crystal's structure and ground state.", "The gap of a halide in r²SCAN+rVV10 is typically 25 to 35% too narrow, by our tests."], "structure": {"cell": {"a": 12.278, "c": 17.531}, "sites": [["Rb", "18e", 0.3388, 0, 0.25], ["Sc", "12c", 0, 0, 0.1509], ["Cl", "18e", 0.8431, 0, 0.25], ["Cl", "36f", 0.005, 0.1746, 0.4131]], "relaxed_in": "r²SCAN+rVV10", "starting_structure": "a calculated one from the Materials Cloud three-dimensional crystals database, as copied in the data set Massive Atomic Diversity"}, "values": {"gap_slope_with_pressure_meV_per_GPa": -52.1, "gap_slope_with_log_volume_eV": 1.04, "least_direct_gap_slope_with_log_volume_eV": 1.04, "hydrostatic_bulk_modulus_GPa": 20.0}, "ground_state": {"method": "r²SCAN+rVV10", "program": "dft", "energy_above_hull_meV_per_atom": 0, "band_gap_eV": 4.23, "magnetic_order": "none"}, "notes_on_the_results": {"notes": ["With 2% less and more volume (steps of 0.02 in ln V), and the shape and atoms relaxed, the pressure changes by +0.43 and −0.37 GPa, which is a bulk modulus of 20.0 GPa. Each 1% of volume changes a by 0.29% and c by 0.42%.", "The r²SCAN+rVV10 gap changes by −21 meV when squeezed and by +20 meV when stretched, so dE/d ln V is 1.04 eV and dE/dP is −52.1 meV per GPa.", "The gap stays direct, so the least direct gap has nearly the same slope."]}, "run_times": {"this_property": ["r²SCAN+rVV10 relaxation in a fixed cell, 5 runs (28 atoms, 54 k-points): from 14 s (1 step) to 25 s (4 steps) on 16 vCPUs (AMD EPYC), summing to 1.7 min.", "r²SCAN+rVV10 single point with band energies, 3 runs (28 atoms, 3×3×3 k-mesh, bands at 8 k-points): 6 to 8 s each on 16 vCPUs (AMD EPYC), summing to 21 s.", "Together these used 32 vCPU-minutes."]}}